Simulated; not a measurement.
{"series": "A molecule breaks one of a surface atom's bonds (the proton's relay: none; the surface: amorphous Si₂N₂O with 1.7 NH₂, 3.4 OH and 3.4 NH per nm²; the site: 1; the bond: to *O (a back bond); the atom's end groups: F; the atom's bonds to the solid: 3)", "what_changes": "the etchant", "about": "These values are gathered from the members' own records, and the series may have further members that aren't given here. A pair of members is compared in the methods that have both. The methods disagree on it if two put it in opposite orders, each by more than any stated margin, and it's otherwise too close to tell if one is within that margin. Signs are counted likewise. A percentage is null where the mean size is within the margin. Agreement between methods doesn't show that they're right.", "quantities": [{"quantity": "the barrier from the lowest earlier minimum on the surface to the saddle, in eV", "methods_and_checks": ["Plane-wave PAW DFT on slabs in VASP 6.6.1, with no zero-point terms. A learned potential proposed the structures, r²SCAN+rVV10 converged them, and any other method is a single point on those. Where 17 saddles from the same search were set against experiments, mostly for small molecules on silicon and metals, r²SCAN+rVV10's energy from the gas was off by 0.38 eV on average (70% of their mean size), and too low in 16. Against seven measured activation energies of eliminations from silanes, halodisilanes and germanes in the gas, r²SCAN+rVV10 with zero-point terms was off by 0.18 eV on average (8%), and missed our mark on the changes between like reactions (0.28 eV off, or about 100% of their mean size). On those molecules ωB97M-V (7%) and CCSD(T) (5%) met our marks. The highest step of one atom's removal didn't predict the measured activation energies of eight whole etches of Si and SiO₂, and missed our mark. Three of those, all by halogens or their atoms, had a stage for which no path to a stable product was found, and the other five were off by 0.8 eV on average (about 80%). These checks, and any counts of repeated searches, are from calculations in our DFT code, another code. The quickest 26 of 28 steps that were searched afresh in both codes had the same sort of outcome, though in one a search found only a part of the path. Their r²SCAN+rVV10 barriers and other energies differed by a mean 0.018 eV (under 2%), and by at most 0.05 eV but for two reaction energies (0.13 and 0.28 eV), whose searches probably found different products. The other 2 weren't compared. RPBE has no dispersion term, so can put a state that dispersion binds, as it does a large adsorbed molecule, far too high. The methods' agreement is therefore also counted without it."], "members": [{"member": "HCl", "note": "Its own record lists a doubt. In its adsorbed complex a proton is shared or has passed to a base.", "r²SCAN+rVV10": 1.89, "HSE06-D3(BJ)": 1.94, "rev-vdW-DF2": 1.79, "RPBE": 2.08}, {"member": "HF", "note": "Its own record lists a doubt.", "r²SCAN+rVV10": 1.84, "HSE06-D3(BJ)": 1.95, "rev-vdW-DF2": 1.79, "RPBE": 1.94}, {"member": "H₂O", "note": "Its own record lists a doubt. A proton is held on the way by the surface's own N, so the surface helps this path as a base or a relay would. ", "HSE06-D3(BJ)": 1.45, "rev-vdW-DF2": 1.21, "RPBE": 1.33}]}, {"quantity": "the largest rise on the whole way from the reactants to the products, any desorption included, in eV", "methods_and_checks": ["Plane-wave PAW DFT on slabs in VASP 6.6.1, with no zero-point terms. A learned potential proposed the structures, r²SCAN+rVV10 converged them, and any other method is a single point on those. Where 17 saddles from the same search were set against experiments, mostly for small molecules on silicon and metals, r²SCAN+rVV10's energy from the gas was off by 0.38 eV on average (70% of their mean size), and too low in 16. Against seven measured activation energies of eliminations from silanes, halodisilanes and germanes in the gas, r²SCAN+rVV10 with zero-point terms was off by 0.18 eV on average (8%), and missed our mark on the changes between like reactions (0.28 eV off, or about 100% of their mean size). On those molecules ωB97M-V (7%) and CCSD(T) (5%) met our marks. The highest step of one atom's removal didn't predict the measured activation energies of eight whole etches of Si and SiO₂, and missed our mark. Three of those, all by halogens or their atoms, had a stage for which no path to a stable product was found, and the other five were off by 0.8 eV on average (about 80%). These checks, and any counts of repeated searches, are from calculations in our DFT code, another code. The quickest 26 of 28 steps that were searched afresh in both codes had the same sort of outcome, though in one a search found only a part of the path. Their r²SCAN+rVV10 barriers and other energies differed by a mean 0.018 eV (under 2%), and by at most 0.05 eV but for two reaction energies (0.13 and 0.28 eV), whose searches probably found different products. The other 2 weren't compared. RPBE has no dispersion term, so can put a state that dispersion binds, as it does a large adsorbed molecule, far too high. The methods' agreement is therefore also counted without it."], "members": [{"member": "HCl", "note": "Its own record lists a doubt. In its adsorbed complex a proton is shared or has passed to a base.", "r²SCAN+rVV10": 1.89, "HSE06-D3(BJ)": 1.94, "rev-vdW-DF2": 1.79, "RPBE": 2.08}, {"member": "HF", "note": "Its own record lists a doubt.", "r²SCAN+rVV10": 1.84, "HSE06-D3(BJ)": 1.95, "rev-vdW-DF2": 1.79, "RPBE": 1.94}, {"member": "H₂O", "note": "Its own record lists a doubt. A proton is held on the way by the surface's own N, so the surface helps this path as a base or a relay would. ", "HSE06-D3(BJ)": 1.45, "rev-vdW-DF2": 1.21, "RPBE": 1.33}]}, {"quantity": "the saddle's energy from the gas, in eV", "methods_and_checks": ["Plane-wave PAW DFT on slabs in VASP 6.6.1, with no zero-point terms. A learned potential proposed the structures, r²SCAN+rVV10 converged them, and any other method is a single point on those. Where 17 saddles from the same search were set against experiments, mostly for small molecules on silicon and metals, r²SCAN+rVV10's energy from the gas was off by 0.38 eV on average (70% of their mean size), and too low in 16. Against seven measured activation energies of eliminations from silanes, halodisilanes and germanes in the gas, r²SCAN+rVV10 with zero-point terms was off by 0.18 eV on average (8%), and missed our mark on the changes between like reactions (0.28 eV off, or about 100% of their mean size). On those molecules ωB97M-V (7%) and CCSD(T) (5%) met our marks. The highest step of one atom's removal didn't predict the measured activation energies of eight whole etches of Si and SiO₂, and missed our mark. Three of those, all by halogens or their atoms, had a stage for which no path to a stable product was found, and the other five were off by 0.8 eV on average (about 80%). These checks, and any counts of repeated searches, are from calculations in our DFT code, another code. The quickest 26 of 28 steps that were searched afresh in both codes had the same sort of outcome, though in one a search found only a part of the path. Their r²SCAN+rVV10 barriers and other energies differed by a mean 0.018 eV (under 2%), and by at most 0.05 eV but for two reaction energies (0.13 and 0.28 eV), whose searches probably found different products. The other 2 weren't compared. RPBE has no dispersion term, so can put a state that dispersion binds, as it does a large adsorbed molecule, far too high. The methods' agreement is therefore also counted without it."], "members": [{"member": "HCl", "note": "Its own record lists a doubt. In its adsorbed complex a proton is shared or has passed to a base.", "r²SCAN+rVV10": 0.97, "HSE06-D3(BJ)": 1.04, "rev-vdW-DF2": 0.94, "RPBE": 1.65}, {"member": "HF", "note": "Its own record lists a doubt.", "r²SCAN+rVV10": 0.85, "HSE06-D3(BJ)": 1.04, "rev-vdW-DF2": 0.86, "RPBE": 1.37}, {"member": "H₂O", "note": "Its own record lists a doubt. A proton is held on the way by the surface's own N, so the surface helps this path as a base or a relay would. ", "r²SCAN+rVV10": 0.75, "HSE06-D3(BJ)": 0.91, "rev-vdW-DF2": 0.71, "RPBE": 1.27}], "agreement": {"margin": 0.03, "all methods but RPBE": {"on_each_member's_sign": {"agree": 3, "disagree": 0}, "on_each_pair's_order": {"agree": 2, "disagree": 0, "too_close_to_tell": 1}}, "all methods": {"on_each_member's_sign": {"agree": 3, "disagree": 0}, "on_each_pair's_order": {"agree": 2, "disagree": 0, "too_close_to_tell": 1}}, "HSE06-D3(BJ) against r²SCAN+rVV10": {"on_each_member's_sign": {"agree": 3, "disagree": 0}, "on_each_pair's_order": {"agree": 2, "disagree": 0, "too_close_to_tell": 1}, "mean_difference": 0.14, "mean_absolute_difference_as_percent_of_the_mean_size": 16.3, "mean_absolute_difference_in_changes_between_members_as_percent_of_their_mean_size": 54.5}, "rev-vdW-DF2 against r²SCAN+rVV10": {"on_each_member's_sign": {"agree": 3, "disagree": 0}, "on_each_pair's_order": {"agree": 3, "disagree": 0}, "mean_difference": -0.02, "mean_absolute_difference_as_percent_of_the_mean_size": 3.1, "mean_absolute_difference_in_changes_between_members_as_percent_of_their_mean_size": 22.7}, "RPBE against r²SCAN+rVV10": {"on_each_member's_sign": {"agree": 3, "disagree": 0}, "on_each_pair's_order": {"agree": 3, "disagree": 0}, "mean_difference": 0.573, "mean_absolute_difference_as_percent_of_the_mean_size": 66.9, "mean_absolute_difference_in_changes_between_members_as_percent_of_their_mean_size": 72.7}}}, {"quantity": "the adsorption energy, in eV"}, {"quantity": "the reaction energy, in eV", "methods_and_checks": ["Plane-wave PAW DFT on slabs in VASP 6.6.1, with no zero-point terms. A learned potential proposed the structures, r²SCAN+rVV10 converged them, and any other method is a single point on those. Where 17 saddles from the same search were set against experiments, mostly for small molecules on silicon and metals, r²SCAN+rVV10's energy from the gas was off by 0.38 eV on average (70% of their mean size), and too low in 16. Against seven measured activation energies of eliminations from silanes, halodisilanes and germanes in the gas, r²SCAN+rVV10 with zero-point terms was off by 0.18 eV on average (8%), and missed our mark on the changes between like reactions (0.28 eV off, or about 100% of their mean size). On those molecules ωB97M-V (7%) and CCSD(T) (5%) met our marks. The highest step of one atom's removal didn't predict the measured activation energies of eight whole etches of Si and SiO₂, and missed our mark. Three of those, all by halogens or their atoms, had a stage for which no path to a stable product was found, and the other five were off by 0.8 eV on average (about 80%). These checks, and any counts of repeated searches, are from calculations in our DFT code, another code. The quickest 26 of 28 steps that were searched afresh in both codes had the same sort of outcome, though in one a search found only a part of the path. Their r²SCAN+rVV10 barriers and other energies differed by a mean 0.018 eV (under 2%), and by at most 0.05 eV but for two reaction energies (0.13 and 0.28 eV), whose searches probably found different products. The other 2 weren't compared. RPBE has no dispersion term, so can put a state that dispersion binds, as it does a large adsorbed molecule, far too high. The methods' agreement is therefore also counted without it."], "members": [{"member": "HCl", "note": "Its own record lists a doubt. In its adsorbed complex a proton is shared or has passed to a base. It's to the lowest product found. The path's own is -0.19 eV in r²SCAN+rVV10.", "r²SCAN+rVV10": -0.35, "HSE06-D3(BJ)": -0.33, "rev-vdW-DF2": -0.31, "RPBE": 0.03}, {"member": "HF", "note": "Its own record lists a doubt. It's to the lowest product found. The path's own is -0.76 eV in r²SCAN+rVV10.", "r²SCAN+rVV10": -0.85, "HSE06-D3(BJ)": -0.71, "rev-vdW-DF2": -0.74, "RPBE": -0.55}, {"member": "H₂O", "note": "Its own record lists a doubt.", "r²SCAN+rVV10": -0.64, "HSE06-D3(BJ)": -0.52, "rev-vdW-DF2": -0.57, "RPBE": -0.21}], "agreement": {"margin": 0.03, "all methods but RPBE": {"on_each_member's_sign": {"agree": 3, "disagree": 0}, "on_each_pair's_order": {"agree": 3, "disagree": 0}}, "all methods": {"on_each_member's_sign": {"agree": 2, "disagree": 0, "too_close_to_tell": 1}, "on_each_pair's_order": {"agree": 3, "disagree": 0}}, "HSE06-D3(BJ) against r²SCAN+rVV10": {"on_each_member's_sign": {"agree": 3, "disagree": 0}, "on_each_pair's_order": {"agree": 3, "disagree": 0}, "mean_difference": 0.0933, "mean_absolute_difference_as_percent_of_the_mean_size": 15.2, "mean_absolute_difference_in_changes_between_members_as_percent_of_their_mean_size": 24.0}, "rev-vdW-DF2 against r²SCAN+rVV10": {"on_each_member's_sign": {"agree": 3, "disagree": 0}, "on_each_pair's_order": {"agree": 3, "disagree": 0}, "mean_difference": 0.0733, "mean_absolute_difference_as_percent_of_the_mean_size": 12.0, "mean_absolute_difference_in_changes_between_members_as_percent_of_their_mean_size": 14.0}, "RPBE against r²SCAN+rVV10": {"on_each_member's_sign": {"agree": 2, "disagree": 0, "too_close_to_tell": 1}, "on_each_pair's_order": {"agree": 3, "disagree": 0}, "mean_difference": 0.37, "mean_absolute_difference_as_percent_of_the_mean_size": 60.3, "mean_absolute_difference_in_changes_between_members_as_percent_of_their_mean_size": 26.0}}}]}